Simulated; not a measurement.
{"formula": "Ba8Sr6Pt", "space_group": "R-3", "property": "Bader charges", "method": {"name": "r²SCAN, with Bader's analysis of the density", "program": "our DFT code", "known_error": "In our tests on over 100 crystals, our DFT code's and VASP's mean charges of an element differed by 0.01 e in the median, and by about 0.3 e at most, in perchlorates, where our DFT code's match a calculation with all the electrons."}, "notes": ["Sites are numbered by element in the order of the structure's list, and are given only where an element's atoms differ by 0.05 e or more.", "A Bader charge is not an oxidation state: in a salt it's usually smaller, and in an alloy it also counts how the atoms share the space.", "Our own script averages the atoms' charges, and gives any maximum of the density on a bond between two like atoms of a non-metal or metalloid to those atoms.", "The values leave out spin–orbit coupling.", "The remaining notes are on the crystal's structure and ground state.", "r²SCAN can give a metal moments that are too large, or that the real one lacks, and can choose the wrong order."], "caution": "Some of these results are doubtful; see the notes after them.", "values": {"mean_charges_e": null}, "structure": {"cell": {"a": 11.847, "c": 22.076}, "sites": [["Ba", "6c", 0, 0, 0.2556], ["Ba", "18f", 0.0456, 0.2336, 0.9183], ["Sr", "18f", 0.055, 0.2361, 0.4192], ["Pt", "3a", 0, 0, 0]], "relaxed_in": "r²SCAN", "starting_structure": "a calculated one from the Alexandria database"}, "ground_state": {"method": "r²SCAN", "program": "our DFT code", "energy_above_hull_meV_per_atom": 10, "magnetic_order": "ferromagnetic", "kind_of_order_is_decided_in_this_method": false}, "notes_on_the_results": {"notes": ["A run for this analysis departs from the ground state's: a moment differs by 1.29 μB. So one of the two isn't converged, or they are in different states. For that reason its figures, which follow, don't count as the crystal's values.", "Bader charges, in e, as each element's mean: Ba +0.55, Sr −0.40 and Pt −2.03.", "Where an element's atoms differ, their charges by site are: Ba1 +0.18 and Ba2 +0.68.", "The atoms' regions have mean volumes, in Å³, of: Ba 51.9, Sr 72.1 and Pt 46.6."]}, "run_times": {"this_property": ["Our DFT code, r²SCAN single point with Bader charges, 2 runs (15 atoms, 5×5×5 k-mesh, spin-polarised): 5.5 to 7.3 min each on 16 vCPUs (AMD EPYC)."]}}